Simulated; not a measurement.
{"formula": "Sc4RuPd2Sn", "space_group": "R-3m", "property": "Bader charges", "method": {"name": "r²SCAN, with Bader's analysis of the density", "program": "our DFT code", "known_error": "In our tests on over 100 crystals, our DFT code's and VASP's mean charges of an element differed by 0.01 e in the median, and by about 0.3 e at most, in perchlorates, where our DFT code's match a calculation with all the electrons."}, "notes": ["A Bader charge is not an oxidation state: in a salt it's usually smaller, and in an alloy it also counts how the atoms share the space.", "Our own script averages the atoms' charges, and gives any maximum of the density on a bond between two like atoms of a non-metal or metalloid to those atoms.", "Electrons between the atoms, as in an electride, count as an atom's unless the density has a maximum there.", "The values leave out spin–orbit coupling."], "structure": {"cell": {"a": 4.705, "c": 23.32}, "sites": [["Sc", "6c", 0, 0, 0.1149], ["Sc", "6c", 0, 0, 0.3682], ["Ru", "3a", 0, 0, 0], ["Pd", "6c", 0, 0, 0.249], ["Sn", "3b", 0, 0, 0.5]], "relaxed_in": "r²SCAN", "starting_structure": "a calculated one from the Alexandria database"}, "values": {"mean_charges_e": {"Sc": 1.53, "Ru": -1.9, "Pd": -1.47, "Sn": -1.26}, "mean_basin_volumes_Å3": {"Sc": 11.1, "Ru": 26.2, "Pd": 24.6, "Sn": 29.2}}, "ground_state": {"method": "r²SCAN", "program": "our DFT code", "energy_above_hull_meV_per_atom": 61, "magnetic_order": "none"}, "run_times": {"this_property": ["Our DFT code, r²SCAN single point with Bader charges (8 atoms, 784 k-points): 20 s on 4 vCPUs (AMD EPYC)."]}}